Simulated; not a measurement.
{"formula": "Li6Sr3Ta2O11", "space_group": "Pmma", "property": "large polarons", "method": {"name": "r²SCAN, by Fröhlich's model and Feynman's solution of it, from the band masses, the Born charges and the vibrations at Γ", "program": "dft", "known_error": "In our tests on six simple semiconductors and halides, the electrons' coupling lay within 20% of the value that follows from measurements in five (listed by Devreese, arXiv:cond-mat/0004497) and was half of it in CuCl (whose measured phonon we took from memory), and holes, edges of d or f bands and compounds of Pb, Bi or Po weren't tested."}, "notes": ["Spin–orbit coupling is left out. Where an edge is made of the levels of Ta, other than s levels, it can change that carrier's mass severalfold, and the other values change with the mass.", "Masses are in electron masses, at the polar phonons' energy from each band edge, and α is the Fröhlich coupling. The model leaves out short-range forces, which can trap a carrier whatever its α.", "Here k is in the reciprocal vectors of the cell that is given.", "The remaining notes are on the crystal's structure and ground state.", "In a wide-gap oxide of Ti, V, Nb, Ta, Mo or W, the gap in r²SCAN is typically 0 to 15% below the measured edge of absorption, by our tests."], "structure": {"cell": {"a": 10.566, "b": 8.329, "c": 5.816}, "sites": [["Li", "4g", 0, 0.3561, 0], ["Li", "4k", 0.25, 0.1457, 0.15], ["Li", "4k", 0.25, 0.315, 0.7813], ["Sr", "2e", 0.25, 0, 0.6166], ["Sr", "4h", 0, 0.2633, 0.5], ["Ta", "2a", 0, 0, 0], ["Ta", "2f", 0.25, 0.5, 0.2616], ["O", "2f", 0.25, 0.5, 0.9414], ["O", "4i", 0.1071, 0, 0.2813], ["O", "4j", 0.061, 0.5, 0.2511], ["O", "4k", 0.25, 0.3014, 0.4297], ["O", "8l", 0.1105, 0.1739, 0.8684]], "relaxed_in": "r²SCAN", "starting_structure": "a measured one from the Crystallography Open Database"}, "values": {"electron_frohlich_coupling": 3.5, "electron_polaron_binding_meV": 252, "electron_polaron_mass_m_e": 3.1, "hole_frohlich_coupling": 5.69, "hole_polaron_binding_meV": null, "hole_polaron_mass_m_e": null, "mean_longitudinal_polar_phonon_meV": 68}, "ground_state": {"method": "r²SCAN", "program": "dft", "energy_above_hull_meV_per_atom": 0, "magnetic_order": "none"}, "notes_on_the_results": {"notes": ["ε∞ is 3.46 and ε₀ is 13.9, and 1/ε∞ − 1/ε₀, as a mean over directions, is 0.215. The longitudinal polar modes that screen most lie between 42 and 94 meV.", "Electrons, at the zone-boundary point k = (0, 0, 0.5): the conductivity mass is 1.4, and α uses ⟨√m⟩² = 1.3. Summed over the polar modes, α is 3.50, and with a mean phonon of 68 meV the length √(ħ/2mω) is 6.6 Å. The polaron is bound by 252 meV, and its mass is 3.1. Another valley at Γ, 0.13 eV further from the gap, is left out.", "Holes, at Γ: the conductivity mass is 3.1, and α uses ⟨√m⟩² = 3.5. Summed over the polar modes, α is 5.69, and with a mean phonon of 69 meV the length √(ħ/2mω) is 4.0 Å. The polaron is bound by 435 meV, and its mass is 39. With the band's anisotropy, the coupling adds to the polaron's mass, to first order, as α = 8.39 would in a round band. By direction and band, the masses run from about 1.1 to 18 or more, so one mass stands for them only roughly. The polaron's binding and mass count as no value, since so strongly coupled a carrier may well trap itself and hop, which a large polaron's model doesn't describe. Many carriers would lie further from the edge than the band was followed, so the conductivity mass and the polaron's mass are rough.", "Each band within 0.12 eV of an edge is calculated out to 0.4 Å⁻¹ from it, and interpolated smoothly between the calculated directions. The conductivity mass is from the carriers' mean squared speed in those bands, by Boltzmann's weights. Their kT is set to two fifths of the phonons' energy, so that a parabolic band's current would be carried at that energy.", "For the coupling and the range of masses, a band is taken as a parabola in each direction, which understates α and the polaron's mass where it flattens further out. Where it doesn't reach the phonons' energy, the parabola is fitted where it comes nearest to that, and is rough. In the coupling, a split-off band counts by its Boltzmann factor at 300 K, or is left out if it's over 0.04 eV away and flat in some direction. A polaron's mass is the conductivity mass times the factor that Feynman's whole solution gives for the ellipsoid that best fits its band."]}, "run_times": {"this_property": ["r²SCAN DFPT Γ-point phonons, permittivity and Born charges with their ground state (44 atoms, 24 k-points, further k-points of its own for the field's response): 1.9 min on 16 vCPUs (AMD EPYC).", "r²SCAN single point with band energies, 4 runs (44 atoms, 24 k-points): from 6 s (bands at 4 k-points) to 41 s (bands at 56 k-points) on 16 vCPUs, summing to 93 s.", "Together these used 55 vCPU-minutes."]}}